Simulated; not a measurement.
{"formula": "Ag2TeSeS2", "space_group": "Cmc2_1", "property": "spin–orbit splittings at the band edges", "method": {"name": "r²SCAN with spin–orbit coupling", "program": "dft", "known_error": "In our tests on 11 semiconductors with no atom heavier than tellurium, r²SCAN's split-off energies were typically 5% under the measured ones (in Carrier and Wei, arXiv:cond-mat/0403409), while its gaps are usually too narrow, and its spin splittings have had only one test against measurement (Sakano et al., arXiv:1205.3005)."}, "notes": ["The bands, and so the gap, were made self-consistent with spin–orbit coupling, with no atom moved.", "Coordinates of k are in the reciprocal axes of the conventional cell.", "The remaining notes are on the crystal's structure and ground state.", "r²SCAN+rVV10 puts Cu's and Ag's filled d levels too high, so such a compound's gap is typically 0.6 to 1.1 eV too narrow, and can close."], "caution": "The crystal's structure or ground state is in some doubt; see the notes after the results.", "structure": {"cell": {"a": 11.237, "b": 8.663, "c": 6.393}, "sites": [["Ag", "8b", 0.1672, 0.1466, 0], ["Te", "4a", 0, 0.28, 0.4544], ["Se", "4a", 0, 0.3242, 0.8464], ["S", "8b", 0.1784, 0.1342, 0.4015]], "relaxed_in": "r²SCAN+rVV10", "starting_structure": "a calculated one from the Alexandria database"}, "values": {"r²SCAN_gap_without_the_coupling_eV": 1.35, "r²SCAN_gap_with_the_coupling_eV": 1.3, "valence_top_at": "near k = (0, 0.25, 0)", "conduction_bottom_at": "near k = (1, 0.06, 0.42)", "valence_spin_splitting_meV": 42, "conduction_spin_splitting_meV": 17}, "ground_state": {"method": "r²SCAN+rVV10", "program": "dft", "energy_above_hull_meV_per_atom": 67, "magnetic_order": "none"}, "notes_on_the_results": {"notes": ["Without the coupling, neither edge is a threefold level that lies clear of the other bands, so no split-off energy is given.", "Spins at the valence edge: the band's two branches lie 42 meV apart. The edge lies 0.181 Å⁻¹ from Γ, where time reversal makes them meet, and 89 meV higher than the band there. That is more than the splitting, so the edge has been moved by something else, and no linear coefficient describes it. Close to Γ the band's branches part by 2αk, with α of 0.81 eV Å along [0 1 0], 0.10 along [1 0 0], and next to nothing at right angles to both, which doesn't count as the edge's.", "Spins at the conduction edge: the band's two branches lie 17 meV apart. The edge lies 0.089 Å⁻¹ from the zone-boundary point k = (1, 0, 0.5), where time reversal makes them meet, and 15 meV lower than the band there. At that point the level is fourfold, or nearly, so no one linear coefficient describes it. In the directions that were tried, a step of 0.004 Å⁻¹ parts the two levels nearest the gap as an α of up to 0.12 eV Å would, which doesn't count.", "The remaining notes are on the crystal's structure and ground state.", "Another structure of this formula, one from OQMD in space group Cc, lies 63 meV per atom below the crystal."]}, "run_times": {"this_property": ["r²SCAN single point, 2 runs (12 atoms): 22 s (36 k-points) and 40 s (144 k-points) on 4 vCPUs (Intel Xeon).", "r²SCAN single point with band energies (12 atoms, 36 k-points, bands at 57 k-points): 14 s on 16 vCPUs (Intel Xeon).", "r²SCAN single point with band energies, 2 runs (12 atoms, 36 k-points): 26 s (bands at 7 k-points) and 34 s (bands at 19 k-points) on 4 vCPUs (Intel Xeon).", "r²SCAN+SOC single point with band energies (12 atoms, 36 k-points, with a search for the band edges over many further k-points): 36 s on 16 vCPUs (AMD EPYC).", "Together these used 21 vCPU-minutes."]}}